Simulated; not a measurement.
{"formula": "Sr2FePdO6", "space_group": "R-3", "property": "lattice thermal conductivity", "of": {"temperature_K": 300}, "method": {"name": "the phonons' Boltzmann equation with three-phonon, four-phonon and isotope scattering but none by electrons or spins, and wave-like tunnelling between branches, on forces from r²SCAN+U", "program": "The DFT code, phono3py 4.13 and FourPhonon 1.3, with our own scripts for the force constants", "known_error": "In our test on six metals, against the lattice's part in published calculations that have the electrons' scattering, three came within 15% and three were about 2 to 4 times too high, and four carbides and nitrides that we checked for their high values were 4 to 9 times too high."}, "notes": ["The crystal is taken as perfectly ordered, and any mixing of its elements on one kind of site, as in a solid solution, would usually lower the conductivity, and greatly if their masses differ widely.", "The conductivity is a mean over directions, for the perfect lattice as it is at 0 K, whether or not that survives to this temperature.", "The force constants were fitted to the forces in 68 randomly displaced supercells, without the long-range forces of Born charges, which need a gap.", "The strongest bonds set the cubic forces' share, which says little of a loosely held atom.", "The carriers' medians are weighted by the heat that each mode carries, and that of the free path needn't be the product of the other two. These medians follow whichever modes still carry the heat, so more scattering can raise them.", "Branches are counted from the lowest at each wavevector.", "The phonons' mesh has 1,215 wavevectors, and a listed mode's share of the heat is that of all its equivalent wavevectors together. The modes nearest Γ also stand for the longer waves that the mesh misses, so their shares, and those of the lowest frequencies, depend on the mesh. The four-phonon rates are sampled at random, so the lifetime and share of a mode that is scattered mostly that way can be far off.", "Tunnelling between branches is in the conductivity, and is left out of the shares of the heat and of the medians.", "The heat capacity and the diffusivity too are the vibrations' alone.", "The supercells' electrons are smeared by 0.2 eV, which weakens any anomaly that comes from the Fermi surface.", "Wavevectors q are in the reciprocal axes of the conventional cell.", "The remaining notes are on the crystal's structure and ground state.", "r²SCAN+U can choose the wrong magnetic order, or give one to a crystal that really has none."], "caution": "Some of these results are doubtful; see the notes after them.", "structure": {"cell": {"a": 5.573, "c": 13.441}, "sites": [["Sr", "6c", 0, 0, 0.2501], ["Fe", "3a", 0, 0, 0], ["Pd", "3b", 0, 0, 0.5], ["O", "18f", 0.0013, 0.4569, 0.7493]], "relaxed_in": "r²SCAN+U (U = 2.5 eV on Fe)", "starting_structure": "a calculated one from the Alexandria database"}, "values": {"conductivity_W_per_m_K": 1.6, "conductivity_by_axis_W_per_m_K": {"a": 1.5, "b": 1.5, "c": 1.7}, "isotopically_pure_conductivity_W_per_m_K": 1.6, "conductivity_in_100_nm_grains_W_per_m_K": 1.5, "conductivity_by_axis_within_one_100_nm_grain_W_per_m_K": {"a": 1.5, "b": 1.5, "c": 1.6}, "frequency_below_which_heat_is_carried_in_100_nm_grains_cm-1": {"50%": 94, "90%": 298}, "percent_of_heat_by_the_lowest_three_branches_in_100_nm_grains": 52, "lattice_thermal_diffusivity_mm2_per_s": 0.55, "isochoric_heat_capacity_MJ_per_m3_K": 2.88, "heat_carriers": {"median_free_path_nm": 1.6, "median_speed_km_per_s": 2.2, "median_lifetime_ps": 0.73, "percent_of_heat_capacity_that_carries_half_the_heat": 5.7}, "frequency_below_which_heat_is_carried_cm-1": {"50%": 91, "90%": 296}, "percent_of_heat_by_frequency_cm-1": {"0 to 50": 18, "50 to 100": 36, "100 to 150": 9, "150 to 200": 14, "200 to 250": 7, "250 to 300": 6, "300 to 350": 4, "350 to 400": 3, "over 400": 3}, "percent_of_heat_by_branch": {"1": 16, "2": 25, "3": 13, "4": 3, "5": 2, "6": 1, "7 to 30": 39}, "modes_that_carry_the_most_heat": [{"branch": 3, "at": "q = (0, 0, 1/5)", "equivalent_wavevectors": 2, "frequency_cm-1": 31, "speed_km_per_s": 6.2, "lifetime_ps": 7.7, "percent_of_heat": 2.1}, {"branch": 1, "at": "q = (1/9, 0, 0)", "equivalent_wavevectors": 6, "frequency_cm-1": 16, "speed_km_per_s": 5.2, "lifetime_ps": 2.1, "percent_of_heat": 1.9}, {"branch": 3, "at": "q = (1/9, 0, 1/5)", "equivalent_wavevectors": 6, "frequency_cm-1": 58, "speed_km_per_s": 5.9, "lifetime_ps": 1.9, "percent_of_heat": 1.9}, {"branch": 2, "at": "q = (1/9, 0, 0)", "equivalent_wavevectors": 6, "frequency_cm-1": 22, "speed_km_per_s": 4.9, "lifetime_ps": 2.2, "percent_of_heat": 1.9}, {"branch": 2, "at": "q = (0, 1/9, 1/5)", "equivalent_wavevectors": 6, "frequency_cm-1": 30, "speed_km_per_s": 4.2, "lifetime_ps": 3.4, "percent_of_heat": 1.6}, {"branch": 2, "at": "q = (1/9, 0, 1/5)", "equivalent_wavevectors": 6, "frequency_cm-1": 27, "speed_km_per_s": 3.6, "lifetime_ps": 2.6, "percent_of_heat": 0.9}, {"branch": 2, "at": "q = (1/9, 0, 2/5)", "equivalent_wavevectors": 6, "frequency_cm-1": 42, "speed_km_per_s": 3.3, "lifetime_ps": 3.9, "percent_of_heat": 0.9}, {"branch": 3, "at": "q = (1/9, 0, 2/5)", "equivalent_wavevectors": 6, "frequency_cm-1": 76, "speed_km_per_s": 5.5, "lifetime_ps": 1.4, "percent_of_heat": 0.9}], "heat_capacity_weighted_anharmonic_linewidth_percent_of_frequency": 6.6, "cubic_forces_at_classical_thermal_displacements_percent_of_harmonic": 20, "four_phonon_percent_of_heat_carrying_phonons_scattering": 21, "tunnelling_percent_of_conductivity": 35}, "ground_state": {"method": "r²SCAN+U", "program": "dft", "energy_above_hull_meV_per_atom": 37, "magnetic_order": "ferrimagnetic"}, "notes_on_the_results": {"notes": ["Those differ slightly, which adds to the error of any difference between the runs, and can by itself fail a check.", "These force constants put the top of the spectrum at 605 cm⁻¹, where frozen waves give 657, so the fit is doubtful.", "The forces are those of the ferrimagnetic state that was calculated, at 0 K. Its spins or orbitals then have less symmetry than the crystal, so the fit averages the force constants over their domains, and misses the harmonic forces by 3.4%. Heat that the spins carry is left out, and so is their scattering of phonons. That scattering would lower the lattice's part, above all where the spins are disordered.", "In r²SCAN+U the crystal has no gap, or one of under 0.1 eV. Heat that electrons carry, which is most of a good metal's, is left out, and so is their scattering of phonons. In our test, InAs, InSb and black phosphorus, whose calculated gaps are under 0.1 eV, came within 13% of their measured conductivities. Cu, TiC and θ-TaN came within 15% of the lattice's part in published calculations that have that scattering, but W was 4 times as high. Al was about 2 to 3.5 times as high as published even without it. TiN, HfN, TaC and NbC, which were checked for their high values, were 4 to 9 times as high as published lattice parts.", "The conductivity would be 22% higher without four-phonon scattering, and 2% lower in the relaxation-time approximation.", "Our own correction for the longest sound waves, which phono3py's mesh samples poorly, gives 4% of the conductivity.", "The grains' walls are taken to scatter every phonon. The conductivity in grains includes 0.56 W/(m K) of tunnelling, which was calculated again with the walls' scattering added to the modes' widths. The values by axis within one grain include tunnelling.", "Tunnelling isn't calculated again for the mean values without four-phonon scattering and with one isotope of each element, but is held at 0.56 W/(m K).", "By the fitted force constants, the lowest optical mode at Γ is 48 cm⁻¹, with 94% of its kinetic energy on O; and the lowest mode of the waves that double the cell, at q = (0, 1/2, 1), is 43 cm⁻¹, with 62% of its kinetic energy on O and 38% on Sr. A mode can be low because its atoms are heavy, so these shares needn't show which atom is held most loosely.", "At 300 K its phonons are strongly damped. Heat then also shifts their frequencies, which is left out, and can change the value by a third or more.", "A separate calculation of its harmonic spectrum, by frozen waves, found no imaginary mode at its own wavevectors.", "The remaining notes are on the crystal's structure and ground state.", "In its magnetic order, a distortion shifts atoms by up to 0.02 Å, which is averaged out in the structure that is given.", "The crystal comes out as a metal with its U, which suits insulators: a U favours moments, and an order of charges or orbitals that would open a gap can be missed."]}, "run_times": {"this_property": ["Drawing of randomly displaced supercells: 2 s on 4 vCPUs (Intel Xeon).", "r²SCAN+U single point, 73 runs (spin-polarised): from 72 s (60 atoms, 3×3×3 k-mesh) to 17 min (100 atoms, 30 k-points) on 16 vCPUs (AMD EPYC), summing to 4.4 h.", "r²SCAN+U single point (80 atoms, 30 k-points, spin-polarised): 17 min on 16 vCPUs (AMD EPYC).", "phono3py and FourPhonon, phonon Boltzmann transport with three-phonon scattering and randomly sampled four-phonon processes, after a fit of force constants to given forces (10 atoms, 1,215 three-phonon q-points): 4.5 min on 16 vCPUs (AMD EPYC).", "Together these used 77 vCPU-hours."]}}